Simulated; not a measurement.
{"formula": "CeGaBr", "space_group": "P-3m1", "property": "orbital make-up of the electronic states", "method": {"name": "r²SCAN+rVV10, with Löwdin's projections of the states", "program": "our DFT code", "known_error": "In our tests on 61 crystals, our DFT code and VASP agreed within 0.05 eV on a centre and 1 point on a share nine times in ten, but another choice of orbitals often changes a share by 10 to 60% of itself, and typically moves a centre by 0.1 eV, or by 0.3 for an early metal's d and 0.7 for a metal's p."}, "notes": ["Our DFT code projects the states on free atoms' orbitals, made orthogonal by Löwdin's method, and our own script averages over energy, so counts and shares are approximate.", "A shell's centre is the mean energy of the middle 80% of its filled states, over all its element's atoms, and its marks are the means around their 10% and 90% points. Its count includes its share of the bonds, so a formally empty shell has one too.", "Energies are from the valence-band top, and states are counted down to −12 eV, or −17 for Ce 5d, Ga 4s, Ga 4p and Br 4p. A shell may have gaps between its marks, so its centre is a mean and needn't be a level. Weight in a distant band can pull a mark far out, and the centre too.", "The shares of the highest filled and the lowest empty state are means over any states that are degenerate with them. Those within 0.3 eV can differ, since a flatter band nearby can outweigh that state.", "The rest of the states lies in shells that aren't named, such as most elements' outer s, or in no orbital, as between the atoms. Most metals' empty p shells aren't projected on, so their neighbours' counts and shares take in part of that weight.", "The d shell of Ce is wide enough to take in part of the neighbours' states, so its weight in the filled states can be too high.", "These states are calculated without spin–orbit coupling, which would split Br 4p and Ce 4f.", "The remaining notes are on the crystal's structure and ground state.", "r²SCAN leaves the 4f electron of trivalent Ce at the Fermi level, which can make an insulator a metal. A partly filled 4f shell has several states in r²SCAN, and a calculation can end in one that is up to 0.1 eV per atom above the lowest.", "Beside the open 4f shell of trivalent Ce, Eu or Yb, the gap in r²SCAN+rVV10 usually opens at the 4f levels, and was 4 to 8 times too narrow in our tests on five oxides.", "r²SCAN+rVV10 can choose the wrong magnetic order, or give one to a crystal that really has none."], "caution": "The crystal's structure or ground state is in some doubt; see the notes after the results.", "values": {"filled_shells": {"Ce 5d": {"electrons_per_atom": 1.9, "centre_eV": -2.71, "lower_mark_eV": null, "upper_mark_eV": -0.4}, "Ce 4f": {"electrons_per_atom": 1.2, "centre_eV": -0.27, "lower_mark_eV": -1.5, "upper_mark_eV": -0.2}, "Ga 4s": {"electrons_per_atom": 1.0, "centre_eV": -6.42, "lower_mark_eV": -8.5, "upper_mark_eV": -3.1}, "Ga 4p": {"electrons_per_atom": 2.2, "centre_eV": -2.19, "lower_mark_eV": -6.5, "upper_mark_eV": -0.7}, "Br 4p": {"electrons_per_atom": 5.3, "centre_eV": -4.48, "lower_mark_eV": -5.2, "upper_mark_eV": -4.0}}, "shares_within_0.3_eV_of_the_valence_band_top_percent": {"Ce 4f": 79, "Ce 5d": 14, "Ga 4p": 5, "Br 4p": 1, "the rest": 1}, "shares_within_0.3_eV_of_the_conduction_band_bottom_percent": {"Ce 5d": 71, "Ce 4f": 12, "Ga 4p": 11, "Br 4p": 2, "Ga 4s": 1, "the rest": 4}, "shares_of_the_highest_filled_state_percent": {"Ce 5d": 51, "Ce 4f": 26, "Ga 4p": 13, "Br 4p": 6, "the rest": 4}, "shares_of_the_lowest_empty_state_percent": {"Ce 5d": 74, "Ga 4p": 11, "Ce 4f": 9, "Br 4p": 2, "Ga 4s": 1, "the rest": 3}}, "structure": {"cell": {"a": 4.241, "c": 10.931}, "sites": [["Ce", "2c", 0, 0, 0.195], ["Ga", "2d", "1/3", "2/3", 0.0287], ["Br", "2d", "1/3", "2/3", 0.6386]], "relaxed_in": "r²SCAN+rVV10", "starting_structure": "a calculated one from the Open Quantum Materials Database"}, "ground_state": {"method": "r²SCAN+rVV10", "program": "our DFT code", "energy_above_hull_meV_per_atom": 0, "magnetic_order": "antiferromagnetic", "kind_of_order_is_decided_in_this_method": false}, "notes_on_the_results": {"notes": ["Part of Ce 5d lies far down, among the s bands, which pull its lower mark down to −7.9 eV, so that isn't given as a value.", "The remaining notes are on the crystal's structure and ground state.", "The magnetic order is undecided, since the states that were compared may fill their orbitals differently."]}, "run_times": {"this_property": ["Our DFT code, r²SCAN+rVV10 single point with density of states (12 atoms, 84 k-points, 520-point k-mesh for the density of states, spin-polarised): 2.9 min on 16 vCPUs (Intel Xeon)."]}}